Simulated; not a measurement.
{"material": "amorphous SiO₂/largely crystalline HfO₂ with an oxide layer of 50% Bi and 50% Rb", "family": "dipole layers between amorphous silica and largely crystalline hafnia", "design": {"dopant": "Rb", "codopant": "Bi", "share": 50}, "added_cations_1e14_per_cm2": {"Bi": 3.63, "Rb": 3.63}, "method": "Learned potentials made this structure. NEP89 quenched the two films, and PET-MAD relaxed them, and then, with every mass set to 25 u, melted the middle of the stack at 5000 K, held it at 3200 K for 4.5 ps, cooled it to 1400 K in 9 ps and then to 100 K, and relaxed it. r²SCAN at 500 eV (PAW, Γ point, dipole correction) then relaxed it for up to 12 steps, towards 0.12 eV/Å. Atoms tagged 0 stayed where the potentials put them, and those tagged 2 moved as one body. The undoped stacks' and crystalline oxides' values were calculated beforehand in the DFT code, with the same PAW files. A threshold shift is the vacuum step of a blank, which is the same stack with a layer of HfO₂, less this stack's.", "check_against_measurements": "This method missed its check: for six elements, differences between mean shifts were 0.32 V off, where 0.25 was allowed and predicting no change gives 0.44. That supports a large change's direction, and not its size. The other quantities are unchecked. No measured shift was compared for Bi. No measured shift was compared for Rb.", "limits": "There is no silicon channel, gate metal or fixed charge, and the layer was put at the interface by hand. The potentials have no explicit long-range electrostatics. PET-MAD's energies favour large dipoles more than r²SCAN's do, so it probably exaggerates differences between layers. The slab's free faces can set its gap. The melt's height is fixed by an assumed volume for each oxide, which the added thickness mostly repeats.", "note": "This is one small glass. Its step scatters from glass to glass by 0.6 to 1.2 V, depending on the layer, so only the mean of many is a prediction. A state's shares are as the DFT code divides it among the atoms, and another division would give other shares.", "zero_of_the_shifts": "The blank only adds HfO₂ to HfO₂, which should shift nothing, yet its vacuum step lies 0.26 ± 0.05 V from that of the stack with no layer, for an unknown cause. So the zero of these shifts is unsure by about that much, and those from the blank were mostly more negative than the measured ones.", "threshold_shift_of_all_cells_V": {"mean": -1.422, "standard_error": 0.084, "cells": 125, "mean_from_the_stack_with_no_layer": -1.171}, "r2SCAN": {"vacuum_step_hafnia_less_silica_eV": -0.679, "slab_gap_eV": 3.073, "highest_filled_state_shares": {"Si": 0.05, "O": 0.94, "Hf": 0.0, "Bi": 0.0, "Rb": 0.01}, "lowest_empty_state_shares": {"Si": 0.01, "O": 0.38, "Hf": 0.05, "Bi": 0.45, "Rb": 0.11}, "threshold_shift_V": -1.342, "largest_force_left_eV_per_angstrom": 0.352, "dopants": {"Bi": {"effective_coordination_number": 3.53, "oxygen_bond_angstrom": 2.184, "share_of_its_oxygens_on_Si": 0.33, "share_of_its_oxygens_on_Hf": 0.6}, "Rb": {"effective_coordination_number": 4.85, "oxygen_bond_angstrom": 2.876, "share_of_its_oxygens_on_Si": 0.63, "share_of_its_oxygens_on_Hf": 0.37}}, "Si_O_Si_bridges": 45, "oxygens_on_one_Si": 6, "O_O_bonds": 0}, "structure_from_the_learned_potentials": {"cell_angstrom": [10.5, 10.5, 29.0], "elements": "Si O O Si O O Si O O O O O O O O O O O Si Si O Si O O O O Si Si O O Si O O Si Si O Si O Si Si O O O O Si Si O O O O O O O Si Si O O O Si Si Si O O Si O O O Si O O O Si O Hf Hf O Hf O O O Hf O O Hf O O O O O O Hf Hf Hf O O O O Hf O Hf Hf O O Hf Hf O O Hf O Hf Hf O Hf O Hf O Hf O O O O O Hf O O Hf O O O Hf O O O O O O O O O O O Hf O Hf O Bi Bi Rb O Bi O O O O Bi Rb Rb Rb O O", "tags": "1101100101110010011011110110010001000101000001111001001000110110100010101112221221122122211212112222111212211222211211112211221211212112212211121111111111111111", "positions_angstrom": [[4.567, 10.011, 11.182], [3.478, 6.797, 9.499], [6.627, 9.704, 5.177], [9.896, 1.086, 10.687], [9.237, 6.065, 11.452], [6.718, 4.893, 7.371], [4.509, 2.993, 8.084], [5.861, 2.965, 8.996], [7.6, 8.615, 7.469], [0.617, 0.715, 11.74], [4.52, 5.969, 11.725], [7.504, 9.353, 9.996], [5.556, 5.339, 5.034], [1.045, 4.351, 5.694], [4.509, 9.935, 9.59], [8.348, 3.036, 8.034], [1.243, 9.675, 5.308], [7.594, 4.683, 9.936], [10.382, 7.207, 11.786], [0.204, 8.68, 6.084], [4.482, 8.429, 11.523], [7.446, 10.113, 11.422], [3.31, 0.36, 11.752], [10.344, 8.192, 10.464], [4.457, 6.346, 7.153], [8.47, 0.862, 11.432], [4.691, 7.075, 10.561], [7.862, 9.688, 6.254], [9.864, 2.401, 5.997], [10.18, 4.986, 9.263], [4.021, 10.445, 8.193], [7.293, 3.114, 5.586], [2.915, 6.08, 5.06], [0.578, 3.633, 9.554], [3.371, 5.82, 8.216], [4.822, 3.277, 6.504], [7.117, 3.914, 8.614], [9.986, 0.096, 9.414], [1.555, 5.878, 5.95], [8.897, 5.672, 9.92], [3.652, 4.265, 8.633], [3.831, 10.454, 5.073], [1.917, 5.953, 7.531], [3.85, 1.557, 8.283], [6.113, 4.17, 6.032], [1.829, 10.11, 11.605], [5.992, 7.324, 9.595], [7.321, 7.275, 14.403], [5.934, 0.222, 11.645], [1.891, 1.73, 5.926], [5.171, 9.845, 7.212], [1.73, 3.742, 10.596], [8.015, 0.734, 6.742], [0.844, 2.901, 6.43], [8.442, 8.342, 13.881], [9.223, 9.119, 5.576], [2.683, 10.059, 7.358], [0.941, 3.118, 8.044], [0.374, 9.24, 9.301], [7.326, 8.086, 8.994], [2.395, 0.167, 5.871], [1.78, 8.99, 12.731], [7.744, 9.128, 12.626], [8.362, 2.306, 6.563], [1.811, 9.63, 10.008], [4.749, 7.971, 5.154], [0.517, 7.113, 5.692], [4.431, 6.442, 5.539], [8.478, 6.964, 9.062], [0.293, 8.938, 7.691], [9.95, 2.614, 10.254], [5.069, 9.499, 5.613], [3.921, 3.756, 16.477], [6.567, 2.273, 19.775], [9.123, 0.434, 18.793], [3.778, 9.2, 22.147], [4.896, 7.451, 22.436], [6.261, 0.448, 23.908], [2.362, 5.645, 17.935], [3.777, 5.705, 22.148], [4.894, 0.45, 22.433], [10.38, 3.819, 20.17], [1.273, 6.412, 11.961], [7.559, 9.194, 23.537], [3.778, 2.202, 22.146], [10.427, 7.489, 20.321], [9.029, 5.697, 22.148], [6.305, 2.194, 21.95], [8.703, 0.444, 23.958], [8.786, 9.251, 15.157], [9.05, 7.592, 18.629], [2.311, 9.198, 23.54], [1.22, 5.731, 19.805], [3.454, 3.952, 23.96], [5.123, 2.214, 18.426], [5.235, 3.949, 20.323], [8.703, 3.942, 23.957], [4.893, 3.953, 22.434], [8.708, 7.446, 23.964], [7.556, 2.193, 23.534], [3.892, 0.396, 18.443], [2.453, 0.426, 19.956], [5.044, 5.643, 18.405], [2.308, 2.2, 23.536], [3.971, 7.529, 18.292], [1.012, 3.951, 23.91], [9.03, 9.194, 22.147], [1.354, 9.122, 19.791], [8.026, 2.104, 18.217], [10.147, 7.446, 22.439], [10.143, 3.945, 22.434], [1.059, 9.189, 21.956], [7.558, 5.695, 23.537], [10.434, 0.418, 20.344], [6.489, 9.275, 19.879], [3.46, 7.453, 23.966], [1.336, 2.155, 19.846], [7.671, 7.408, 20.046], [5.182, 0.441, 20.266], [7.697, 0.523, 20.204], [6.307, 9.192, 21.952], [6.266, 7.446, 23.91], [3.902, 3.943, 18.524], [2.425, 3.992, 19.976], [6.262, 3.949, 23.908], [2.308, 5.701, 23.54], [2.425, 7.343, 19.895], [1.055, 2.194, 21.952], [7.664, 4.254, 19.391], [9.416, 3.714, 18.337], [6.306, 5.696, 21.952], [2.657, 9.154, 18.154], [1.056, 5.694, 21.954], [10.101, 5.783, 18.472], [3.714, 0.631, 16.415], [3.454, 0.452, 23.958], [9.028, 2.193, 22.144], [7.727, 6.874, 17.284], [1.017, 7.445, 23.915], [1.012, 0.45, 23.909], [10.395, 9.204, 18.328], [6.403, 5.757, 19.873], [5.143, 7.525, 20.221], [10.144, 0.445, 22.434], [9.841, 7.756, 13.226], [2.6, 2.304, 15.999], [0.972, 5.82, 16.236], [6.034, 5.106, 15.498], [7.881, 9.363, 18.309], [2.903, 6.914, 13.147], [2.077, 5.327, 14.528], [4.617, 7.424, 16.437], [0.007, 1.955, 18.314], [2.562, 2.236, 18.154], [6.682, 8.416, 16.196], [1.037, 9.516, 15.534], [4.144, 3.241, 11.459], [0.191, 3.831, 12.895], [5.202, 9.27, 18.312], [10.452, 4.024, 16.542]]}, "structure_after_r2SCAN": {"cell_angstrom": [10.5, 10.5, 29.0], "elements": "Si O O Si O O Si O O O O O O O O O O O Si Si O Si O O O O Si Si O O Si O O Si Si O Si O Si Si O O O O Si Si O O O O O O O Si Si O O O Si Si Si O O Si O O O Si O O O Si O Hf Hf O Hf O O O Hf O O Hf O O O O O O Hf Hf Hf O O O O Hf O Hf Hf O O Hf Hf O O Hf O Hf Hf O Hf O Hf O Hf O O O O O Hf O O Hf O O O Hf O O O O O O O O O O O Hf O Hf O Bi Bi Rb O Bi O O O O Bi Rb Rb Rb O O", "tags": "1101100101110010011011110110010001000101000001111001001000110110100010101112221221122122211212112222111212211222211211112211221211212112212211121111111111111111", "positions_angstrom": [[4.633, 9.994, 11.174], [3.503, 6.814, 9.48], [6.627, 9.704, 5.177], [9.93, 1.165, 10.617], [9.265, 6.121, 11.363], [6.718, 4.893, 7.371], [4.509, 2.993, 8.084], [5.861, 2.97, 9.0], [7.6, 8.615, 7.469], [0.645, 0.749, 11.674], [4.666, 5.914, 11.634], [7.59, 9.249, 10.14], [5.556, 5.339, 5.034], [1.045, 4.351, 5.694], [4.615, 10.005, 9.582], [8.348, 3.036, 8.034], [1.243, 9.675, 5.308], [7.63, 4.69, 9.921], [10.427, 7.261, 11.658], [0.204, 8.68, 6.084], [4.533, 8.406, 11.457], [7.56, 10.158, 11.483], [3.358, 0.344, 11.712], [10.284, 8.334, 10.428], [4.457, 6.346, 7.153], [8.46, 0.988, 11.282], [4.758, 7.044, 10.507], [7.862, 9.688, 6.254], [9.864, 2.401, 5.997], [10.22, 5.025, 9.196], [4.021, 10.445, 8.193], [7.293, 3.114, 5.586], [2.915, 6.08, 5.06], [0.62, 3.69, 9.535], [3.371, 5.82, 8.216], [4.822, 3.277, 6.504], [7.117, 3.914, 8.614], [10.048, 0.199, 9.331], [1.555, 5.878, 5.95], [8.926, 5.685, 9.846], [3.652, 4.265, 8.633], [3.831, 10.454, 5.073], [1.917, 5.953, 7.531], [3.85, 1.557, 8.283], [6.113, 4.17, 6.032], [1.862, 10.138, 11.533], [6.024, 7.324, 9.517], [7.192, 7.514, 14.113], [6.006, 0.133, 11.738], [1.891, 1.73, 5.926], [5.171, 9.845, 7.212], [1.756, 3.808, 10.59], [8.015, 0.734, 6.742], [0.844, 2.901, 6.43], [8.562, 8.354, 13.907], [9.223, 9.119, 5.576], [2.683, 10.059, 7.358], [0.941, 3.118, 8.044], [0.389, 9.313, 9.263], [7.372, 8.089, 8.998], [2.395, 0.167, 5.871], [1.762, 9.028, 12.66], [8.121, 9.532, 12.845], [8.362, 2.306, 6.563], [1.845, 9.663, 9.945], [4.749, 7.971, 5.154], [0.517, 7.113, 5.692], [4.431, 6.442, 5.539], [8.518, 6.965, 8.985], [0.293, 8.938, 7.691], [9.981, 2.699, 10.234], [5.069, 9.499, 5.613], [3.96, 4.869, 15.658], [6.369, 3.423, 18.955], [8.934, 1.591, 17.942], [3.627, 10.358, 21.292], [4.744, 8.609, 21.581], [6.109, 1.606, 23.053], [1.987, 6.491, 17.156], [3.625, 6.863, 21.292], [4.742, 1.608, 21.578], [10.206, 5.006, 19.349], [1.355, 6.562, 11.677], [7.408, 10.352, 22.682], [3.627, 3.36, 21.29], [10.238, 8.658, 19.389], [8.877, 6.855, 21.293], [6.153, 3.352, 21.095], [8.552, 1.602, 23.104], [9.096, 8.847, 15.37], [8.848, 8.782, 17.635], [2.159, 10.356, 22.686], [0.978, 6.812, 18.96], [3.303, 5.11, 23.105], [4.949, 3.336, 17.602], [5.062, 5.085, 19.462], [8.552, 5.1, 23.102], [4.742, 5.111, 21.578], [8.557, 8.604, 23.11], [7.404, 3.351, 22.679], [3.757, 1.533, 17.629], [2.286, 1.598, 19.129], [4.667, 6.826, 17.692], [2.156, 3.358, 22.681], [3.724, 8.679, 17.638], [0.86, 5.109, 23.054], [8.879, 10.352, 21.292], [1.131, 10.298, 18.956], [7.779, 3.23, 17.338], [9.996, 8.604, 21.584], [9.992, 5.103, 21.579], [0.908, 10.347, 21.101], [7.407, 6.853, 22.682], [10.269, 1.569, 19.489], [6.374, 10.404, 19.025], [3.308, 8.611, 23.112], [1.167, 3.303, 19.01], [7.575, 8.647, 19.244], [5.025, 1.557, 19.396], [7.543, 1.661, 19.363], [6.155, 10.35, 21.097], [6.115, 8.604, 23.055], [3.703, 5.069, 17.747], [2.259, 5.074, 19.234], [6.11, 5.107, 23.053], [2.156, 6.859, 22.684], [2.222, 8.446, 19.03], [0.903, 3.352, 21.097], [7.45, 5.339, 18.631], [9.124, 4.836, 17.56], [6.154, 6.854, 21.096], [2.474, 10.322, 17.378], [0.905, 6.852, 21.099], [9.836, 6.908, 17.608], [3.69, 1.706, 15.599], [3.303, 1.61, 23.103], [8.876, 3.351, 21.289], [7.014, 7.804, 17.0], [0.865, 8.603, 23.06], [0.861, 1.608, 23.054], [10.223, 10.42, 17.472], [6.273, 6.995, 18.922], [4.979, 8.7, 19.403], [9.993, 1.603, 21.579], [9.874, 7.697, 13.148], [2.612, 3.443, 15.162], [0.537, 6.756, 15.484], [6.544, 5.021, 14.974], [7.691, 10.53, 17.403], [2.931, 6.955, 13.015], [1.697, 5.568, 14.154], [4.124, 8.418, 15.631], [-0.201, 3.154, 17.482], [2.392, 3.357, 17.292], [6.116, 9.039, 15.45], [1.201, 10.506, 14.968], [4.139, 3.232, 11.432], [-0.136, 3.981, 12.805], [5.038, 10.322, 17.443], [9.583, 5.203, 15.603]]}, "run_times": ["melt and quench of 2 cells with the learned potential PET-MAD, 64 runs (160 atoms): 1,852 to 6,949 s each on 4 vCPUs (AMD EPYC, Intel Xeon).", "r²SCAN relaxation, 125 runs (160 atoms): 99 to 931 s each on 16 vCPUs (AMD EPYC, Intel Xeon).", "HSE06 single point, 3 runs (160 atoms): 389 to 431 s each on 16 vCPUs (AMD EPYC)."]}